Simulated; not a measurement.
{"formula": "LaPd2Al3", "space_group": "P6/mmm", "property": "relaxed structure and formation energy", "method": {"name": "r²SCAN", "program": "dft", "known_error": "On alloys and other crystals with few anions or none in our tests, it missed measured formation enthalpies by 0.05 eV per atom and volumes by 1.5% on average."}, "notes": ["A learned potential took the relaxation's first steps, and DFT finished it. No distortion of lower symmetry was looked for, except any that an order of spins or orbitals brings, so the crystal may be unstable against one.", "The hull is built from a list of measured and predicted phases of these elements, in the same method. Most of those were relaxed by a learned potential and then loosely by DFT, which in a few left the potential's cell as it was.", "In our tests the cohesive energies of 22 transition metals missed by 0.4 eV per atom on average, and a compound carries its elements' errors in proportion.", "The states at the Fermi level are averaged over about 0.1 eV.", "The formation energy is relative to double hcp La, fcc Pd (ferromagnetic in r²SCAN, unlike the real metal; the moments lower it by about 10 meV per atom) and fcc Al."], "caution": "Some of these results are doubtful; see the notes after them.", "structure": {"cell": {"a": 5.499, "c": 4.258}, "sites": [["La", "1a", 0, 0, 0], ["Pd", "2c", "1/3", "2/3", 0], ["Al", "3g", 0.5, 0, 0.5]], "relaxed_in": "r²SCAN", "before_relaxation": {"source": "a measured one from the Crystallography Open Database", "space_group": "P6/mmm", "cell": {"a": 5.508, "c": 4.227}, "sites": [["La", "1a", 0, 0, 0], ["Pd", "2c", "1/3", "2/3", 0], ["Al", "3g", 0.5, 0, 0.5]]}}, "values": {"formation_energy_eV_per_atom": -0.877, "energy_above_hull_meV_per_atom": 0, "cohesive_energy_eV_per_atom": 4.7, "band_gap_eV": 0.0, "states_at_fermi_level_per_eV_per_atom": 0.42, "unenhanced_sommerfeld_coefficient_mJ_per_K2_per_mol_of_atoms": 1.0, "density_g_per_cm3": 6.44, "volume_Å3_per_atom": 18.58, "magnetic_order": "none", "dimensions_of_bonding": 3, "is_polar": false, "nearest_neighbours_Å": {"Pd–Al": 2.66, "La–Pd": 3.17}, "neighbours": {"La": "6 Pd at 3.17 Å and 12 Al at 3.48 Å", "Pd": "6 Al at 2.66 Å, 3 La at 3.17 Å and 3 Pd at 3.17 Å", "Al": "4 Pd at 2.66 Å, 4 Al at 2.75 Å and 4 La at 3.48 Å [icosahedron]"}, "lowest_mixture_of_other_formulas": [{"formula": "LaPdAl3", "space_group": "I4mm", "share_of_atoms": 0.417, "formation_energy_eV_per_atom": -0.747, "structure_is_from": "Alexandria"}, {"formula": "La3Pd4Al4", "space_group": "Immm", "share_of_atoms": 0.306, "formation_energy_eV_per_atom": -0.875, "structure_is_from": "Alexandria"}, {"formula": "PdAl", "space_group": "P2_13", "share_of_atoms": 0.278, "formation_energy_eV_per_atom": -0.926, "structure_is_from": "the Materials Project"}], "energy_above_that_mixture_meV_per_atom": -41}, "measured": ["Measured at an unlisted temperature: a = 5.508 Å and c = 4.227 Å (Kitazawa et al., Journal of the Physical Society of Japan 61, 1461, 1992; COD 1522022). The relaxed volume is 0.4% larger.", "The measured superconducting critical temperature is 0.8 K (quoted by Pospíšil et al., arXiv:1001.4409, 2010).", "Measured: volume 18.51 Å³/atom (diffraction)."], "notes_on_the_results": {"notes": ["Learned potentials relaxed some other structures of this formula and put them higher, and DFT didn't calculate them, so one may still be lower. The nearest is in space group Cmcm, and is estimated to lie about 45 meV per atom higher.", "The relaxed crystal is itself among the listed phases, one from the Materials Project, and the Materials Project or the COD lists a sample in its space group.", "No lower state came from starting with parallel spins."]}, "run_times": {"relaxation_and_ground_state": ["r²SCAN single point, 5 runs (6 atoms): from 2 s (392 k-points, light settings) to 12 s (392 k-points, spin-polarised, light settings) on 4 vCPUs, summing to 40 s.", "r²SCAN relaxation (6 atoms, 441 k-points, 5 steps): 27 s on 4 vCPUs (Intel Xeon).", "r²SCAN single point with band energies (6 atoms, 441 k-points, bands at 171 k-points): 12 s on 4 vCPUs (Intel Xeon).", "Together these used 5.3 vCPU-minutes."]}}